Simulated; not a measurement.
{"formula": "K2EuCuCl6", "space_group": "P-1", "property": "Bader charges", "method": {"name": "r²SCAN+U+rVV10 (U = 3 eV on Cu), with Bader's analysis of the density", "program": "our DFT code", "known_error": "In our tests on over 100 crystals, our DFT code's and VASP's mean charges of an element differed by 0.01 e in the median, and by about 0.3 e at most, in perchlorates, where our DFT code's match a calculation with all the electrons."}, "notes": ["Sites are numbered by element in the order of the structure's list, and are given only where an element's atoms differ by 0.05 e or more.", "A Bader charge is not an oxidation state: in a salt it's usually smaller, and in an alloy it also counts how the atoms share the space.", "Our own script averages the atoms' charges, and gives any maximum of the density on a bond between two like atoms of a non-metal or metalloid to those atoms.", "Electrons between the atoms, as in an electride, count as an atom's unless the density has a maximum there.", "The remaining notes are on the crystal's structure and ground state.", "r²SCAN can make the volume of a compound of divalent Eu 5% too small.", "r²SCAN+U+rVV10 can choose the wrong magnetic order, or give one to a crystal that really has none.", "With a U, an order of the d orbitals can distort a crystal far more than it really does."], "caution": "The crystal's structure or ground state is in some doubt; see the notes after the results.", "values": {"mean_charges_e": {"K": 0.88, "Eu": 1.83, "Cu": 0.88, "Cl": -0.75}, "charges_of_unlike_sites_e": {"Cl1": -0.72, "Cl2": -0.79, "Cl3": -0.73}, "mean_basin_volumes_Å3": {"K": 22.5, "Eu": 17.7, "Cu": 11.5, "Cl": 31.5}}, "structure": {"cell": {"a": 6.893, "b": 7.029, "c": 7.294, "alpha": 118.4, "beta": 117.58, "gamma": 90.43}, "sites": [["K", "2i", 0.2487, 0.7388, 0.4948], ["Eu", "1a", 0, 0, 0], ["Cu", "1e", 0.5, 0.5, 0], ["Cl", "2i", 0.1937, 0.3301, 0.989], ["Cl", "2i", 0.2388, 0.2781, 0.5001], ["Cl", "2i", 0.3512, 0.8145, 0.0351]], "relaxed_in": "r²SCAN+U+rVV10 (U = 3 eV on Cu)", "starting_structure": "a calculated one from the Materials Project"}, "ground_state": {"method": "r²SCAN+U+rVV10", "program": "our DFT code", "energy_above_hull_meV_per_atom": 38, "magnetic_order": "ferrimagnetic", "kind_of_order_is_decided_in_this_method": false}, "notes_on_the_results": {"notes": ["The remaining notes are on the crystal's structure and ground state.", "The crystal's relaxation began in space group Fm-3m with 10 atoms in the primitive cell, and didn't keep that symmetry.", "The magnetic order is undecided, since the lowest states are too close to rank with confidence.", "Against the structure on which the magnetic orders were first compared, the lowest one's relaxation strains the crystal by up to 5.9% and shifts atoms by up to 0.35 Å.", "r²SCAN puts europium's filled 4f states too high, which often closes a gap, and then makes its magnetic order unreliable. In that functional the crystal's electrons nearly fill whole bands, so the real one may well be a semiconductor.", "The search for the ground state has two passes, and its times and messages cover both. That descent is used where it ends clearly lower. The competing phases had no such descent, so a magnetic one may have a lower state too, which would raise the crystal against it.", "The filling of the orbitals can lower the symmetry, and so split sites and k-points that would be equivalent. The space group, polarity and names of k-points here are those of the structure with any slight distortion averaged out."]}, "run_times": {"this_property": ["Our DFT code, r²SCAN+U+rVV10 single point with Bader charges (20 atoms, 192 k-points, spin-polarised): 8.5 min on 16 vCPUs (Intel Xeon)."]}}